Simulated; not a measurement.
{"formula": "Sc6Ni5Ga", "space_group": "Cmmm", "property": "Bader charges", "method": {"name": "r²SCAN, with Bader's analysis of the density", "program": "our DFT code", "known_error": "In our tests on over 100 crystals, our DFT code's and VASP's mean charges of an element differed by 0.01 e in the median, and by about 0.3 e at most, in perchlorates, where our DFT code's match a calculation with all the electrons."}, "notes": ["Sites are numbered by element in the order of the structure's list, and are given only where an element's atoms differ by 0.05 e or more.", "A Bader charge is not an oxidation state: in a salt it's usually smaller, and in an alloy it also counts how the atoms share the space.", "Our own script averages the atoms' charges, and gives any maximum of the density on a bond between two like atoms of a non-metal or metalloid to those atoms.", "Electrons between the atoms, as in an electride, count as an atom's unless the density has a maximum there."], "structure": {"cell": {"a": 4.502, "b": 13.489, "c": 6.371}, "sites": [["Sc", "4k", 0, 0, 0.2401], ["Sc", "8n", 0, 0.3292, 0.2464], ["Ni", "2b", 0.5, 0, 0], ["Ni", "4i", 0, 0.1665, 0], ["Ni", "4j", 0, 0.1617, 0.5], ["Ga", "2c", 0.5, 0, 0.5]], "relaxed_in": "r²SCAN", "starting_structure": "a calculated one from the Alexandria database"}, "values": {"mean_charges_e": {"Sc": 1.48, "Ni": -1.51, "Ga": -1.33}, "charges_of_unlike_sites_e": {"Ni1": -1.5, "Ni2": -1.54, "Ni3": -1.49}, "mean_basin_volumes_Å3": {"Sc": 11.0, "Ni": 21.0, "Ga": 22.6}}, "ground_state": {"method": "r²SCAN", "program": "our DFT code", "energy_above_hull_meV_per_atom": 24, "magnetic_order": "none"}, "run_times": {"this_property": ["Our DFT code, r²SCAN single point with Bader charges (12 atoms, 480 k-points): 19 s on 16 vCPUs (AMD EPYC)."]}}